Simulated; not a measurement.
{"formula": "BiAl2Se4", "space_group": "P4/nnc", "property": "point defect", "of": {"defect": "Bi vacancy"}, "method": {"name": "r²SCAN+rVV10 supercell at one k-point, searched from several starting structures in PBEsol, corrected for its size, and set against HSE06's band edges", "program": "VASP 6.6.1, with our DFT code for the band edges and the permittivity, and pydefect 0.10.1 for the correction", "known_error": "This sort of defect wasn't checked systematically, but donors' levels deeper than 0.1 eV were 0.4 eV from measured ones on average, and anion vacancies' 0.6 eV; formation energies were 0.5 eV off for Schottky and Frenkel pairs, nearly all in halides, and a like calculation of neutral oxygen vacancies was 0.8 eV off."}, "notes": ["Charges from +3 to −3 were calculated, in a supercell of 56 atoms whose images lie 11.0 Å apart. There, at one mean-value k-point, away from Γ, VASP relaxed 21 defect structures with PBEsol, and then, with r²SCAN+rVV10, the best at each charge that the defect held. A relaxation stops, often at its first step in the second functional, once it is predicted to gain under 4 meV more in the first or 8 meV in the second, and that gain is counted. One that runs out of steps may have up to 50 meV left. The size correction (after Kumagai and Oba) uses a static permittivity of 8.7 to 17.3 by axis.", "Only the nearest neighbours are listed, so longer bonds may be left out.", "The remaining notes are on the crystal's structure and ground state.", "Without spin–orbit coupling, the gap in r²SCAN+rVV10 of a compound of Pb, Bi or Po can be far wider than the real one, as it is in PbTe and Bi₂Te₃.", "With spin–orbit coupling a gap in r²SCAN+rVV10 is usually too narrow, so it needn't be nearer the real one than the gap without."], "caution": "Some of these results are doubtful; see the notes after them.", "values": {"stable_charges": null, "transition_levels": null, "formation_energy_with_fermi_level_at_valence_band_top_eV": null, "formation_energy_with_fermi_level_in_mid_gap_eV": null}, "structure": {"origin_choice": 2, "cell": {"a": 7.793, "c": 12.445}, "sites": [["Bi", "4e", 0.25, 0.25, 0.1235], ["Al", "4c", 0.25, 0.75, 0.75], ["Al", "4d", 0.25, 0.75, 0], ["Se", "16k", 0.0785, 0.5893, 0.1253]], "relaxed_in": "r²SCAN+rVV10", "starting_structure": "a calculated one from the Materials Project"}, "ground_state": {"method": "r²SCAN+rVV10", "program": "our DFT code", "energy_above_hull_meV_per_atom": 0, "magnetic_order": "none"}, "notes_on_the_results": {"notes": ["The band edges are HSE06's, by our DFT code, 3.0 eV apart. Aligned by the mean electrostatic potential, HSE06's valence-band top lies 0.23 eV below r²SCAN+rVV10's, and its conduction-band bottom 0.13 eV above r²SCAN+rVV10's, whose gap is 2.66 eV with the supercell's settings. These values leave out spin–orbit coupling, which narrows the ground state's gap by 0.87 eV. Unless it is said below, a deep level stays put while those edges move, so its depth changes by that edge's shift.", "The defect's levels aren't settled, since at a charge of +3 the whole cell rearranged. Started from the same rearrangement, the perfect supercell gains nothing that matters in PBEsol, so the rearrangement is the defect's own, and reaches too far for this cell.", "The study goes on without counting those runs of the defect, so none of the numbers below is settled. That leaves no calculated state at a charge of +3, though one there may be stable. It may lie far lower, so any formation energy below may be far too high, and any charge beyond those that were calculated is a guess. As the Fermi level rises through the gap, the defect's charge goes from +1 to −1, then −2, then −3. (+1/−1) lies 0.67 eV above the valence-band top and 2.35 eV below the conduction-band bottom. It takes more than one electron at once (negative U), and there the charge 0 lies 0.21 eV higher with its hole self-trapped (and its self-interaction taken out). (−1/−2) lies 2.19 eV above the valence-band top and 0.82 eV below the conduction-band bottom. (−2/−3) lies 2.68 eV above the valence-band top and 0.34 eV below the conduction-band bottom.", "At a charge of +1, one Bi atom nearby moves 1.5 Å, and then has 8 Se at 3.07 to 3.35 Å, while 2 other Bi atoms move 0.8 to 1.2 Å towards the site. At a charge of −1, one Bi atom nearby moves 1.6 Å, to lie between two empty sites, and then has 8 Se at 3.12 to 3.20 Å. At a charge of −2, with one unpaired electron and 87% of the atoms' spin on one Bi, its 4 nearest Se (at first 2.96 Å away) move about 0.05 Å inwards, and its nearest Bi (at first 3.15 Å away) moves about 0.35 Å inwards. At a charge of −3, its 4 nearest Se (at first 2.96 Å away) move about 0.05 Å inwards, and its nearest Bi (at first 3.15 Å away) moves about 0.05 Å outwards.", "Formation energy, not settled: 0.60 eV with the Fermi level in mid-gap (0.77 eV at the valence-band top and −2.08 eV at the conduction-band bottom), under the conditions of growth that favour the defect most, with a chemical potential, counted from the element at 0 K, of −0.81 eV for Bi, in equilibrium with solid Bi₂Se₃ from the Materials Project and solid Al₂Se₃ (structure by analogy). Under the conditions that favour it least, it costs 0.81 eV more. Where the energy is below zero, the defect would form until it had moved the Fermi level.", "At a charge of −2 the defect can capture a hole from the valence-band top, which frees 2.19 eV. Its luminescence isn't settled, since its levels aren't, so these numbers are only for information. The atoms then move, by 17.4 amu^½ Å in mass-weighted distance, and give 1.10 eV to phonons, so the emission peaks at 1.10 eV. Of that relaxation, 0.15 eV is the correction for the cell's size, mostly for the ions' polarisation beyond it. The motion and its forces are only those within the cell. By the forces that set off that motion, the phonons' mean energy is 10 meV, and so the Huang–Rhys factor is 105. That makes the band 0.25 eV wide at half its height in the cold, and 0.56 eV at 300 K. The two states' parabolas cross 0.27 eV up, which is the classical barrier to capture without light. Any error in HSE06's gap passes into these energies.", "At a charge of +3 and +1 at least one starting structure didn't settle, or rearranged the whole cell, and is left out.", "These further numbers aren't settled. A state at a charge of +3 isn't counted, since the whole cell rearranged. If it is counted, then by r²SCAN+rVV10's own states, at +3, +2, +1, 0, −1, −2 and −3, without the trapped one, (+3/+1) lies 0.61 eV above the valence-band top.", "The remaining notes are on the crystal's structure and ground state.", "The ground state's band edges weren't searched for again with spin–orbit coupling, so its gap with that may be too wide."]}, "run_times": {"this_property": ["Our DFT code, r²SCAN single point (28 atoms, 18 k-points): 23 s on 4 vCPUs (AMD EPYC).", "Our DFT code, r²SCAN single point (28 atoms, 75 k-points): 14 s on 16 vCPUs (AMD EPYC).", "Our DFT code, r²SCAN single point with band energies, 6 runs (28 atoms, 18 k-points): from 11 s (bands at 8 k-points) to 19 s (bands at 30 k-points) on 16 vCPUs (AMD EPYC), summing to 1.7 min.", "Our DFT code, r²SCAN single point with band energies (28 atoms, 32 k-points, bands at 4 k-points): 33 s on 4 vCPUs (AMD EPYC).", "Our DFT code, HSE06 single point with band energies (28 atoms, 18 k-points, bands at 5 k-points): 3.6 min on 32 vCPUs (AMD EPYC).", "Our DFT code, r²SCAN DFPT Γ-point phonons, permittivity and Born charges with their ground state (28 atoms, 36 k-points, further k-points of its own for the field's response): 2.7 min on 16 vCPUs (AMD EPYC).", "pydefect, finite-size charge corrections, 52 runs: 2 to 3 s each on 4 vCPUs, summing to 2.1 min.", "Its runs, timed or not, include those on the perfect crystal, and any on an element, but not those behind its hull of competing phases."]}}